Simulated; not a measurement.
{"formula": "C14H18Cl2N2O2Pd", "space_group": "P2_1/c", "property": "effective masses", "method": {"name": "r²SCAN+rVV10 without spin–orbit coupling or phonons, as the bare bands' conductivity masses, averaged over each edge's carriers at 300 K", "program": "The DFT code and BoltzTraP2 26.3.1"}, "notes": ["A carrier's mass is the harmonic mean over directions.", "The distance to the next band is the least at one k-point, among the states within 0.1 eV of the edge.", "Values are capped at 50 mₑ. A heavier mass is only rough, and the interpolation's noise can make it far too light.", "Coordinates of k are in the reciprocal axes of the conventional cell.", "The remaining notes are on the crystal's structure and ground state.", "In a crystal of molecules, the gap in r²SCAN+rVV10 was typically 35 to 45% narrower than by G₀W₀ in our tests."], "caution": "Some of these results are doubtful; see the notes after them.", "structure": {"cell": {"a": 4.744, "b": 5.906, "c": 27.047, "beta": 94.05}, "sites": [["N", "4e", 0.1239, 0.2104, 0.9449], ["H", "4e", -0.009, 0.0256, 0.2511], ["H", "4e", 0.0159, 0.5196, 0.8164], ["H", "4e", 0.0168, 0.0946, 0.1253], ["H", "4e", 0.18, 0.1352, 0.46], ["H", "4e", 0.2173, 0.0637, 0.5713], ["H", "4e", 0.2688, 0.6448, 0.7783], ["H", "4e", 0.3027, 0.1365, 0.9336], ["H", "4e", 0.3875, 0.049, 0.1944], ["H", "4e", 0.4158, 0.6098, 0.8614], ["Pd", "2a", 0, 0, 0], ["C", "4e", 0.0883, 0.7352, 0.5949], ["C", "4e", 0.1358, 0.0036, 0.2837], ["C", "4e", 0.1393, 0.5605, 0.6292], ["C", "4e", 0.2518, 0.5698, 0.0986], ["C", "4e", 0.3467, 0.5848, 0.6674], ["C", "4e", 0.4604, 0.5441, 0.137], ["C", "4e", 0.4947, 0.2157, 0.3279], ["O", "4e", 0.3039, 0.2035, 0.2881], ["Cl", "4e", 0.3101, 0.7339, 0.9725]], "relaxed_in": "r²SCAN+rVV10", "starting_structure": "a measured one from the Crystallography Open Database"}, "values": {"electron_mass_mₑ": 5.2, "electron_masses_by_direction_mₑ": {"along b": 2.1, "along a": 9.7, "normal to the ab plane": "over 50"}, "electron_density_of_states_mass_mₑ": 6.4, "effective_density_of_conduction_states_at_300_K_per_cm3": 4.1e+20, "conduction_bottom_at": "zone-boundary point k = (0, 0.5, 0)", "distance_to_the_next_conduction_band_eV": 0.0, "hole_mass_mₑ": 6.3, "hole_masses_by_direction_mₑ": {"along a": 2.5, "along b": 13, "normal to the ab plane": "over 50"}, "hole_density_of_states_mass_mₑ": 6.8, "effective_density_of_valence_states_at_300_K_per_cm3": 4.5e+20, "valence_top_at": "zone-boundary point k = (0, 0.5, 0)", "distance_to_the_next_valence_band_eV": 0.0}, "ground_state": {"method": "r²SCAN+rVV10", "program": "dft", "energy_above_hull_meV_per_atom": 201, "magnetic_order": "none"}, "notes_on_the_results": {"notes": ["Electrons, whose edge lies at the zone-boundary point k = (0, 0.5, 0): 2.13 mₑ along b, 9.67 along a and over 2700 normal to the ab plane, with a harmonic mean of 5.23. Their density-of-states mass, with all bands and valleys, is 6.40 mₑ. Two bands meet at the edge, to within 5 meV.", "Holes, whose edge lies at the zone-boundary point k = (0, 0.5, 0): 2.54 mₑ along a, 12.9 along b and over 1100 normal to the ab plane, with a harmonic mean of 6.35. Their density-of-states mass, with all bands and valleys, is 6.80 mₑ. Two bands meet at the edge, to within 5 meV.", "HSE06 puts the valence top at zone-boundary point k = (0.5, 0, 0), so the holes' masses may differ from these."], "on_the_method": {"known_error": "We have no test on crystals of molecules or on bands as narrow as its electrons' and holes', whose masses depend strongly on the functional, and whose real carriers often hop as small polarons."}}, "run_times": {"this_property": ["r²SCAN+rVV10 single point with band energies, 6 runs (78 atoms, 18 k-points): from 23 s (bands at 2 k-points) to 3.5 min (bands at 320 k-points) on 16 vCPUs (Intel Xeon), summing to 10 min.", "BoltzTraP2, band interpolation and Boltzmann transport (78 atoms, 8 bands, 304 irreducible k-points): 4 s on 4 vCPUs (Intel Xeon).", "Together these used 2.8 vCPU-hours."]}}